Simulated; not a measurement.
{"material": "CaZrO₃/BaTiO₃ on SrTiO₃(001)", "family": "junctions of perovskite oxides", "design": {"substrate": "SrTiO3", "face": "001", "first": "CaZrO3", "second": "BaTiO3"}, "junction": "CaZrO₃/BaTiO₃ on SrTiO₃(001)", "structure": "perovskite", "substrate": "SrTiO₃", "face": "(001)", "method": {"program": "dft", "version": "0.2.0 for most permittivities and relaxations of superlattices", "settings": "PAW at 520 eV. Each layer is relaxed in r²SCAN as a strained bulk crystal. Its band edges are those of a dielectric-dependent hybrid, which is PBE0 with its share of exact exchange set once to the inverse of the layer's electronic permittivity in r²SCAN. r²SCAN adds the shifts from a finer k-mesh and from spin–orbit coupling. The potentials at the atoms of an r²SCAN superlattice line up the two layers, whose middles are held while the interfaces relax, and the barriers are the mean of its two interfaces'."}, "check_against_measurements": {"summary": "The barrier for holes was compared with five measured junctions (Schafranek et al., 2011; Treske et al., 2015; Baniecki et al., 2017; Kim et al., 2019; Hoffmann et al., 2026), which are too few for a verdict. Two of the five are photoemission values that their authors think 0.3 and 0.4 eV too small, and two more junctions were left out since laboratories disagree. Its mean error was 0.58 eV in a value, more than the measured values' mean size of 0.34 eV, and 0.43 eV in a change between two junctions, which beats predicting no change (0.73 eV) only through one of the five. Two barriers calculated as 1.1 eV were measured as 0.16 and 0.30 eV, and one calculated as −0.54 eV as 0.15 eV. HSE06, which hadn't been chosen beforehand, did better on the same five, with 0.37 eV in a value and 0.16 eV in a change. The barrier for electrons did worse than predicting no change, with a mean error of 1.2 eV on six junctions, whose values were derived from valence offsets and gaps, or from tunnelling fits that their authors call underestimates (Kim et al., 2017 and 2019; Cho et al., 2021). Alloys and the gaps are unchecked.", "properties": {"barrier for holes": {"bar": "missed, with too few cases, an error in a change of 0.43 eV, against a bar of 0.35 and 0.73 for predicting no change, and an error in a value of 0.58 eV, against a bar of 0.17", "least_change_taken_as_resolved": "0.75 eV"}}, "failed": {"barrier for electrons": "an error in a change of 0.83 eV, against a bar of 0.13 and 0.27 for predicting no change"}}, "warnings": "An alloy is one small ordered cell, the interfaces are undoped, and the atoms don't vibrate. Whether a layer could be grown, or would relax its strain, separate or take another structure, is untested. Each bulk layer keeps a centre of inversion, so a ferroelectric is calculated unpolarised. The superlattice's free planes can polarise. In five junctions with a titanate, barring their moves in the plane changed the r²SCAN line-up by up to 0.05 eV. Relaxed in the DFT code's r²SCAN, eleven alloys' lattice constants lay from 0.1% below to 0.8% above the interpolated ones, so an alloy's strains can be out by that much. Two B cations in equal amounts are in rock-salt order, whose gap may be far from a random alloy's. The layers share an AO plane at one interface and a BO₂ plane at the other, and the barriers are the mean of the two. Those planes leave no charge even where the cations' valences differ, so any electron gas is left out.", "definitions": "The barrier for electrons is the second layer's conduction edge less the first's, and that for holes is the first's valence edge less the second's. Of the four methods, the last is the result, and the only one that the check against measurements speaks of. The substrate only sets the lattice in the plane. Strain is positive under tension, against a lattice that in an alloy is interpolated linearly between calculated ones.", "barriers_from_the_first_layer_into_the_second_eV": {"r²SCAN": {"electrons": -1.97, "holes": -0.42}, "HSE06": {"electrons": -1.966, "holes": -0.453}, "dielectric-dependent hybrid": {"electrons": -2.189, "holes": -0.836}, "that hybrid with spin–orbit coupling": {"electrons": -2.198, "holes": -0.828}}, "calculated_alignment": "straddling (type I)", "layers": [{"material": "CaZrO₃", "is_an_ordered_model_of_an_alloy": false, "strains_along_the_cell_vectors_in_the_plane_percent": [-2.59, -2.59], "principal_strains_in_the_plane_percent": [-2.59, -2.59], "strain_along_the_growth_percent": 1.8, "mean_bonds_A": {"Zr–O": 2.082}, "mean_B_O_B_angles_degrees": {"in the plane": 143.2, "across the plane": 146.9}, "electronic_permittivity_r2scan": 4.27, "share_of_exact_exchange": 0.234, "orbitals_of_the_edges_r2scan": {"valence": {"O 2p": 0.987, "Zr 4p": 0.01}, "conduction": {"O 2p": 0.037, "Zr 4d": 0.962}}, "gap_eV": {"r²SCAN": 4.546, "HSE06": 5.642, "dielectric-dependent hybrid": 6.239, "that hybrid with spin–orbit coupling": 6.229}, "structure_before_relaxing_A": {"symbols": ["O", "O", "O", "O", "O", "O", "O", "O", "O", "O", "O", "O", "Zr", "Zr", "Zr", "Zr", "Ca", "Ca", "Ca", "Ca"], "cell": [[5.524, 0.0, 0.0], [0.0, 5.524, 0.0], [0.0, 0.0, 8.14738]], "positions": [[1.2429, 1.5191, -0.203685], [4.0049, 1.2429, 0.203685], [1.5191, 4.2811, -0.203685], [4.2811, 4.0049, 0.203685], [0.2762, 0.0, 2.036845], [2.4858, 2.762, 2.036845], [1.2429, 1.5191, 4.277374], [4.0049, 1.2429, 3.870005], [1.5191, 4.2811, 4.277374], [4.2811, 4.0049, 3.870005], [-0.2762, 0.0, 6.110535], [3.0382, 2.762, 6.110535], [0.0, 0.0, 0.0], [2.762, 2.762, 0.0], [0.0, 0.0, 4.07369], [2.762, 2.762, 4.07369], [2.762, 0.0, 2.036845], [0.0, 2.762, 2.036845], [2.762, 0.0, 6.110535], [0.0, 2.762, 6.110535]]}, "structure_after_relaxing_A": {"symbols": ["O", "O", "O", "O", "O", "O", "O", "O", "O", "O", "O", "O", "Zr", "Zr", "Zr", "Zr", "Ca", "Ca", "Ca", "Ca"], "cell": [[5.524, 0.0, 0.0], [0.0, 5.524, 0.0], [0.0, 0.0, 8.164009]], "positions": [[1.05822, 1.699991, 7.699734], [3.82022, 1.062009, 0.464274], [1.70378, 4.461991, 7.699734], [4.46578, 3.824009, 0.464274], [0.56813, 0.210484, 2.041002], [2.19387, 2.972484, 2.041002], [1.05822, 1.699991, 4.546279], [3.82022, 1.062009, 3.61773], [1.70378, 4.461991, 4.546279], [4.46578, 3.824009, 3.61773], [4.95587, -0.210484, 6.123006], [3.33013, 2.551516, 6.123006], [0.0, 0.0, -0.0], [2.762, 2.762, -0.0], [0.0, 0.0, 4.082004], [2.762, 2.762, 4.082004], [2.823277, -0.2643, 2.041002], [-0.061277, 2.4977, 2.041002], [2.700723, 0.2643, 6.123006], [0.061277, 3.0263, 6.123006]]}}, {"material": "BaTiO₃", "is_an_ordered_model_of_an_alloy": false, "strains_along_the_cell_vectors_in_the_plane_percent": [-2.21, -2.21], "principal_strains_in_the_plane_percent": [-2.21, -2.21], "strain_along_the_growth_percent": 1.7, "mean_bonds_A": {"Ti–O": 1.979}, "mean_B_O_B_angles_degrees": {"in the plane": 180.0, "across the plane": 180.0}, "electronic_permittivity_r2scan": 6.0, "share_of_exact_exchange": 0.167, "orbitals_of_the_edges_r2scan": {"valence": {"O 2p": 1.0}, "conduction": {"Ti 3d": 1.0}}, "gap_eV": {"r²SCAN": 2.156, "HSE06": 3.223, "dielectric-dependent hybrid": 3.214, "that hybrid with spin–orbit coupling": 3.203}, "structure_before_relaxing_A": {"symbols": ["O", "O", "O", "O", "O", "O", "O", "O", "O", "O", "O", "O", "Ti", "Ti", "Ti", "Ti", "Ba", "Ba", "Ba", "Ba"], "cell": [[5.524, 0.0, 0.0], [0.0, 5.524, 0.0], [0.0, 0.0, 8.095968]], "positions": [[1.2429, 1.5191, -0.202422], [4.0049, 1.2429, 0.202422], [1.5191, 4.2811, -0.202422], [4.2811, 4.0049, 0.202422], [0.276169, 0.0, 2.023992], [2.485831, 2.762, 2.023992], [1.2429, 1.5191, 4.250406], [4.0049, 1.2429, 3.845562], [1.5191, 4.2811, 4.250406], [4.2811, 4.0049, 3.845562], [-0.276169, 0.0, 6.071976], [3.038169, 2.762, 6.071976], [0.0, 0.0, 0.0], [2.762, 2.762, 0.0], [0.0, 0.0, 4.047984], [2.762, 2.762, 4.047984], [2.762, 0.0, 2.023992], [0.0, 2.762, 2.023992], [2.762, 0.0, 6.071976], [0.0, 2.762, 6.071976]]}, "structure_after_relaxing_A": {"symbols": ["O", "O", "O", "O", "O", "O", "O", "O", "O", "O", "O", "O", "Ti", "Ti", "Ti", "Ti", "Ba", "Ba", "Ba", "Ba"], "cell": [[5.524, 0.0, 0.0], [0.0, 5.524, 0.0], [0.0, 0.0, 8.123792]], "positions": [[1.380992, 1.381013, 8.123798], [4.142992, 1.380987, -5e-06], [1.381008, 4.143013, 8.123798], [4.143008, 4.142987, -5e-06], [5e-06, 1.4e-05, 2.030948], [2.761995, 2.762014, 2.030948], [1.380992, 1.381013, 4.061891], [4.142992, 1.380987, 4.061901], [1.381008, 4.143013, 4.061891], [4.143008, 4.142987, 4.061901], [5.523995, -1.4e-05, 6.092844], [2.762005, 2.761986, 6.092844], [0.0, 0.0, 0.0], [2.762, 2.762, 0.0], [0.0, 0.0, 4.061896], [2.762, 2.762, 4.061896], [2.76201, 2.3e-05, 2.030948], [-1e-05, 2.762023, 2.030948], [2.76199, -2.3e-05, 6.092844], [1e-05, 2.761977, 6.092844]]}}], "superlattice": {"thicknesses_A": {"BaTiO₃": 22.3, "CaZrO₃": 26.5}, "atoms_held": [1, 3, 6, 8, 11, 14, 17, 20, 23, 26, 29, 31, 34, 36, 39, 42, 45, 48, 51, 53, 56, 59, 63, 66, 70, 73, 76, 79, 82, 85, 89, 92, 95, 98, 102, 105, 108, 111, 115, 118], "structure_before_relaxing_A": {"symbols": ["O", "O", "O", "O", "O", "O", "O", "O", "O", "O", "O", "O", "O", "O", "O", "O", "O", "O", "O", "O", "O", "O", "O", "O", "O", "O", "O", "O", "O", "O", "O", "O", "O", "Ti", "Ti", "Ti", "Ti", "Ti", "Ti", "Ti", "Ti", "Ti", "Ti", "Ti", "Ba", "Ba", "Ba", "Ba", "Ba", "Ba", "Ba", "Ba", "Ba", "Ba", "Ba", "O", "O", "O", "O", "O", "O", "O", "O", "O", "O", "O", "O", "O", "O", "O", "O", "O", "O", "O", "O", "O", "O", "O", "O", "O", "O", "O", "O", "O", "O", "O", "O", "O", "O", "O", "O", "O", "O", "O", "Zr", "Zr", "Zr", "Zr", "Zr", "Zr", "Zr", "Zr", "Zr", "Zr", "Zr", "Zr", "Zr", "Ca", "Ca", "Ca", "Ca", "Ca", "Ca", "Ca", "Ca", "Ca", "Ca", "Ca", "Ca", "Ca"], "cell": [[5.524, 0.0, 0.0], [0.0, 5.524, 0.0], [0.0, 0.0, 48.873457]], "positions": [[1.380992, 1.381013, 6e-06], [1.380992, 1.381013, 8.123798], [1.380992, 1.381013, 16.24759], [4.142992, 1.380987, 8.123787], [4.142992, 1.380987, 16.247579], [1.381008, 4.143013, 6e-06], [1.381008, 4.143013, 8.123798], [1.381008, 4.143013, 16.24759], [4.143008, 4.142987, 8.123787], [4.143008, 4.142987, 16.247579], [5e-06, 1.4e-05, 2.030948], [5e-06, 1.4e-05, 10.15474], [5e-06, 1.4e-05, 18.278532], [2.761995, 2.762014, 2.030948], [2.761995, 2.762014, 10.15474], [2.761995, 2.762014, 18.278532], [1.380992, 1.381013, 4.061891], [1.380992, 1.381013, 12.185683], [1.380992, 1.381013, 20.309475], [4.142992, 1.380987, 4.061901], [4.142992, 1.380987, 12.185693], [4.142992, 1.380987, 20.309485], [1.381008, 4.143013, 4.061891], [1.381008, 4.143013, 12.185683], [1.381008, 4.143013, 20.309475], [4.143008, 4.142987, 4.061901], [4.143008, 4.142987, 12.185693], [4.143008, 4.142987, 20.309485], [5.523995, 5.523986, 6.092844], [5.523995, 5.523986, 14.216636], [2.762005, 2.761986, 6.092844], [2.762005, 2.761986, 14.216636], [2.762005, 2.761986, 22.340428], [0.0, 0.0, -0.0], [0.0, 0.0, 8.123792], [0.0, 0.0, 16.247584], [2.762, 2.762, 8.123792], [2.762, 2.762, 16.247584], [0.0, 0.0, 4.061896], [0.0, 0.0, 12.185688], [0.0, 0.0, 20.30948], [2.762, 2.762, 4.061896], [2.762, 2.762, 12.185688], [2.762, 2.762, 20.30948], [2.76201, 2.3e-05, 2.030948], [2.76201, 2.3e-05, 10.15474], [2.76201, 2.3e-05, 18.278532], [5.52399, 2.762023, 2.030948], [5.52399, 2.762023, 10.15474], [5.52399, 2.762023, 18.278532], [2.76199, 5.523977, 6.092844], [2.76199, 5.523977, 14.216636], [1e-05, 2.761977, 6.092844], [1e-05, 2.761977, 14.216636], [1e-05, 2.761977, 22.340428], [1.05822, 1.699991, 23.917156], [1.05822, 1.699991, 32.081165], [1.05822, 1.699991, 40.245174], [3.82022, 1.062009, 24.845705], [3.82022, 1.062009, 33.009714], [3.82022, 1.062009, 41.173723], [3.82022, 1.062009, 0.464274], [1.70378, 4.461991, 23.917156], [1.70378, 4.461991, 32.081165], [1.70378, 4.461991, 40.245174], [4.46578, 3.824009, 24.845705], [4.46578, 3.824009, 33.009714], [4.46578, 3.824009, 41.173723], [4.46578, 3.824009, 0.464274], [0.56813, 0.210484, 26.422433], [0.56813, 0.210484, 34.586442], [0.56813, 0.210484, 42.750451], [2.19387, 2.972484, 26.422433], [2.19387, 2.972484, 34.586442], [2.19387, 2.972484, 42.750451], [1.05822, 1.699991, 28.92771], [1.05822, 1.699991, 37.091719], [1.05822, 1.699991, 45.255728], [3.82022, 1.062009, 27.999161], [3.82022, 1.062009, 36.16317], [3.82022, 1.062009, 44.327179], [1.70378, 4.461991, 28.92771], [1.70378, 4.461991, 37.091719], [1.70378, 4.461991, 45.255728], [4.46578, 3.824009, 27.999161], [4.46578, 3.824009, 36.16317], [4.46578, 3.824009, 44.327179], [4.95587, 5.313516, 22.340428], [4.95587, 5.313516, 30.504437], [4.95587, 5.313516, 38.668446], [4.95587, 5.313516, 46.832455], [3.33013, 2.551516, 30.504437], [3.33013, 2.551516, 38.668446], [3.33013, 2.551516, 46.832455], [0.0, 0.0, 24.381431], [0.0, 0.0, 32.54544], [0.0, 0.0, 40.709449], [2.762, 2.762, 24.381431], [2.762, 2.762, 32.54544], [2.762, 2.762, 40.709449], [2.762, 2.762, 0.0], [0.0, 0.0, 28.463435], [0.0, 0.0, 36.627444], [0.0, 0.0, 44.791453], [2.762, 2.762, 28.463435], [2.762, 2.762, 36.627444], [2.762, 2.762, 44.791453], [2.823277, 5.2597, 26.422433], [2.823277, 5.2597, 34.586442], [2.823277, 5.2597, 42.750451], [5.462723, 2.4977, 26.422433], [5.462723, 2.4977, 34.586442], [5.462723, 2.4977, 42.750451], [2.700723, 0.2643, 22.340428], [2.700723, 0.2643, 30.504437], [2.700723, 0.2643, 38.668446], [2.700723, 0.2643, 46.832455], [0.061277, 3.0263, 30.504437], [0.061277, 3.0263, 38.668446], [0.061277, 3.0263, 46.832455]]}, "structure_after_relaxing_A": {"symbols": ["O", "O", "O", "O", "O", "O", "O", "O", "O", "O", "O", "O", "O", "O", "O", "O", "O", "O", "O", "O", "O", "O", "O", "O", "O", "O", "O", "O", "O", "O", "O", "O", "O", "Ti", "Ti", "Ti", "Ti", "Ti", "Ti", "Ti", "Ti", "Ti", "Ti", "Ti", "Ba", "Ba", "Ba", "Ba", "Ba", "Ba", "Ba", "Ba", "Ba", "Ba", "Ba", "O", "O", "O", "O", "O", "O", "O", "O", "O", "O", "O", "O", "O", "O", "O", "O", "O", "O", "O", "O", "O", "O", "O", "O", "O", "O", "O", "O", "O", "O", "O", "O", "O", "O", "O", "O", "O", "O", "O", "Zr", "Zr", "Zr", "Zr", "Zr", "Zr", "Zr", "Zr", "Zr", "Zr", "Zr", "Zr", "Zr", "Ca", "Ca", "Ca", "Ca", "Ca", "Ca", "Ca", "Ca", "Ca", "Ca", "Ca", "Ca", "Ca"], "cell": [[5.524, 0.0, 0.0], [0.0, 5.524, 0.0], [0.0, 0.0, 48.873457]], "positions": [[1.13622, 1.528871, -0.390191], [1.380992, 1.381013, 8.123798], [1.365633, 1.37548, 16.23994], [4.142992, 1.380987, 8.123787], [4.134153, 1.376449, 16.254136], [1.540324, 4.395058, -0.401801], [1.381008, 4.143013, 8.123798], [1.368323, 4.139779, 16.229932], [4.143008, 4.142987, 8.123787], [4.132711, 4.137625, 16.246847], [0.075384, -0.008225, 2.110274], [5e-06, 1.4e-05, 10.15474], [0.00771, -0.026276, 18.27568], [2.683744, 2.754979, 2.025105], [2.761995, 2.762014, 10.15474], [2.715143, 2.767479, 18.255796], [1.403751, 1.36454, 4.10251], [1.380992, 1.381013, 12.185683], [1.366339, 1.331377, 20.349192], [4.147623, 1.378541, 4.054401], [4.142992, 1.380987, 12.185693], [4.117161, 1.364114, 20.205384], [1.381432, 4.114491, 4.102441], [1.381008, 4.143013, 12.185683], [1.386429, 4.156217, 20.408054], [4.138607, 4.131724, 4.052792], [4.143008, 4.142987, 12.185693], [4.079386, 4.144373, 20.292577], [5.518705, 5.517501, 6.142891], [5.523995, 5.523986, 14.216636], [2.771337, 2.754997, 6.092852], [2.762005, 2.761986, 14.216636], [2.857333, 2.550313, 22.249833], [-0.083787, 0.02505, -0.248919], [0.0, 0.0, 8.123792], [0.002446, 0.004161, 16.23005], [2.762, 2.762, 8.123792], [2.758945, 2.769385, 16.246276], [-0.001591, -0.02681, 4.010785], [0.0, 0.0, 12.185688], [-0.011673, 0.046824, 20.301234], [2.740589, 2.738035, 4.126866], [2.762, 2.762, 12.185688], [2.779358, 2.793422, 20.319822], [2.763569, -0.025964, 2.089386], [2.76201, 2.3e-05, 10.15474], [2.750121, 0.003514, 18.247076], [5.509004, 2.722224, 2.089127], [5.52399, 2.762023, 10.15474], [5.513833, 2.766703, 18.25638], [2.763359, 5.514454, 6.112445], [2.76199, 5.523977, 14.216636], [-0.004248, 2.75261, 6.112102], [1e-05, 2.761977, 14.216636], [0.009451, 2.811704, 22.245503], [0.995124, 1.811891, 24.341236], [1.05822, 1.699991, 32.081165], [1.06589, 1.701014, 40.224514], [3.894463, 1.129001, 24.749077], [3.82022, 1.062009, 33.009714], [3.836647, 1.086204, 41.173799], [3.967451, 1.09784, 0.059128], [1.856729, 4.59594, 23.911105], [1.70378, 4.461991, 32.081165], [1.696355, 4.462958, 40.223435], [4.467304, 3.88431, 24.834402], [4.46578, 3.824009, 33.009714], [4.451606, 3.850776, 41.178729], [4.445372, 3.949778, 0.048889], [0.58579, 0.137707, 26.452913], [0.56813, 0.210484, 34.586442], [0.602139, 0.233992, 42.721454], [2.257133, 3.032696, 26.449743], [2.19387, 2.972484, 34.586442], [2.165992, 2.995786, 42.720163], [1.104589, 1.681281, 28.931544], [1.05822, 1.699991, 37.091719], [1.001405, 1.779242, 45.208088], [3.849048, 1.063998, 27.979447], [3.82022, 1.062009, 36.16317], [3.856677, 1.12207, 44.276338], [1.707826, 4.438352, 28.984208], [1.70378, 4.461991, 37.091719], [1.760345, 4.545249, 45.202395], [4.519002, 3.800035, 28.048404], [4.46578, 3.824009, 36.16317], [4.440674, 3.885926, 44.301857], [5.235354, 5.561098, 22.267647], [4.955127, 5.319429, 30.515525], [4.95587, 5.313516, 38.668446], [5.059868, 5.3908, 46.796321], [3.353924, 2.544696, 30.518412], [3.33013, 2.551516, 38.668446], [3.251928, 2.587385, 46.761572], [0.099333, -0.015167, 24.417924], [0.0, 0.0, 32.54544], [0.002516, 0.010281, 40.685807], [2.745839, 2.772002, 24.433355], [2.762, 2.762, 32.54544], [2.758656, 2.77148, 40.694656], [2.77374, 2.80407, -0.081254], [0.020402, -0.002601, 28.483957], [0.0, 0.0, 36.627444], [0.042122, 0.017973, 44.71218], [2.799828, 2.778128, 28.485762], [2.762, 2.762, 36.627444], [2.730803, 2.773659, 44.740036], [2.882216, 5.30741, 26.360895], [2.823277, 5.2597, 34.586442], [2.854449, 5.26688, 42.741493], [5.508059, 2.496663, 26.417759], [5.462723, 2.4977, 34.586442], [5.436319, 2.512158, 42.745209], [2.821302, 0.08832, 22.027707], [2.704828, 0.270607, 30.516931], [2.700723, 0.2643, 38.668446], [2.713719, 0.23824, 46.890532], [0.083871, 3.030411, 30.489311], [0.061277, 3.0263, 38.668446], [0.010068, 2.985385, 46.893097]]}}, "run_times": ["r²SCAN relaxation of a strained layer in the DFT code, 4 runs (20 atoms): 35 to 101 s each on 16 vCPUs (AMD EPYC, Intel Xeon).", "r²SCAN bands and permittivity of a strained layer in the DFT code, 2 runs (20 atoms): 29 to 83 s each on 16 vCPUs (AMD EPYC, Intel Xeon).", "r²SCAN, HSE06, dielectric-dependent hybrid and spin–orbit levels of a strained layer in the DFT code, 2 runs (20 atoms): 61 to 105 s each on 16 vCPUs (AMD EPYC).", "r²SCAN relaxation of the superlattice (120 atoms): 302 s on 16 vCPUs (Intel Xeon)."]}